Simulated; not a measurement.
{"title": "A matched pair for the selective deposition of W: WF₆, with SiMe₃(NMe₂) as the inhibitor, on TiN(100) and on SiO₂", "precursor": "WF₆ [tungsten hexafluoride]", "inhibitor": "SiMe₃(NMe₂) [(dimethylamino)trimethylsilane]", "co-reactant": "H₂ [hydrogen]", "series": ["Selective deposition: each precursor, after SiMe₃(NMe₂) [(dimethylamino)trimethylsilane], on two surfaces. The first is bare TiN(100), and the second is amorphous SiO₂ with 4.1 OH per nm²", "Selective deposition: WF₆ [tungsten hexafluoride], after each inhibitor, on two surfaces. The first is bare TiN(100), and the second is amorphous SiO₂ with 4.1 OH per nm²"], "method": "Plane-wave PAW DFT, on periodic slabs. Learned potentials quenched any glass and proposed the poses and paths, and r²SCAN+rVV10 refined the lowest, so it gives the structures, bond lengths and charges. The other functionals' energies are single points on those structures, with hybrids only where the slab has a gap. A lower pose or path may exist, and only a few sorts of first reaction were searched. On a layer those were up to three sorts at what is left of the surface, and one attack on the inhibitor.", "known_errors": "Such calculations failed our test of whether they predict a measured selectivity. A kinetic rule, which we fixed beforehand, turned their energies into a call of growth on one surface, on the other, or with no selectivity. It was right for 22 of 50 published cases (44%), where always saying “no selectivity” is right for 25. Of the 25 selective cases it got 6 and had 3 backwards, and it called 9 of the other 25 selective. Where all the functionals agreed it was right for 19 of 38. On 24 further cases it got 11, as does that same guess. This tests the slabs, the energies and that rule together, and says nothing of any one energy's accuracy. The simpler comparisons of rates that are given here weren't tested themselves, and neither they nor the methods' agreement should be read as a forecast of whether or where a film grows. Each surface is one small, ideal patch, which is taken to stay as it is. A rate is that of the most reactive site that was found, however scarce, so a face with few such sites can seem as reactive as one with many. Steps, grain boundaries, dirt, later reactions, the precursor's decomposition in the gas and the growth of nuclei are left out, so a ratio of first steps' rates isn't a film's selectivity. This method's transition states missed our check against measurements: r²SCAN+rVV10 put 18 of 19, mostly of small molecules on silicon and metals, lower against the gas than experiments do, and was off by 0.38 eV on average (76% of their mean size, or 3.7 decades in a rate at 250 °C), and rev-vdW-DF2 by 0.30 eV (59%). A second check judged r²SCAN+rVV10's mean errors by pass marks that we fixed beforehand. Its measurements are mostly of small molecules, and its desorptions mostly of weakly bound ones, near 200 K. The 55 free-energy barriers to desorption from metals were 22% off, mostly too high, which passes, but is no better than guessing one value for all (rev-vdW-DF2 was 30% off, mostly too low, and misses). Without Au and Ag r²SCAN+rVV10's error is 32%, which would miss. The 31 on bare oxides and graphite were 18% off, which passes (rev-vdW-DF2 was 29% off, and misses). The 20 prefactors of desorption were 1.5 decades off, mostly too high, which only just passes, but is no better than guessing one value for all. The 16 free-energy barriers to a first reaction on metals were 26% off, mostly too low, which misses (rev-vdW-DF2 was 26% off, mostly too low, and misses). The 14 free-energy barriers to a layer's decomposition on metals were 51% off, mostly too high, which misses, and is no better than guessing one value for all (rev-vdW-DF2 was 50% off, and misses). The worst was four times too high, in a perfect layer that left its fragments no free site, and 3 more layers gave no value. The 10 chances that a precursor reacts at a collision were 4.2 decades off, too high in 8, which misses, and is no better than guessing one value for all (rev-vdW-DF2 was 4.0 decades off, too high in 8, and misses). About half of those references are our estimates from the dose that saturates a face, whereas the calculation is for its best site. The 12 chances that H₂ or CH₄ reacts at a collision with a metal were 1.6 decades off, too high in 12, which passes (rev-vdW-DF2 was 1.0 decades off, too high in 10, and passes). The 43 full layers' densities were 27% off, which misses. On metals the outcome was right for 42 of 43 molecules that react on heating, and 18 of 27 that leave whole, which misses. Another 5 of its slowest cases hadn't ended. No rate was checked for a precursor of Mo, Ru or Hf, on a native oxide, or for any precursor on a layer. The SiO₂ slab isn't in its lowest form. The values here count from the slab as it was prepared, unless they say otherwise.", "definitions": "Energies are electronic ones, in eV, with no zero-point term. A binding energy, a top and a reaction energy count from the surface and the molecule apart, and are negative where they lie lower. A reaction's top is its highest saddle, or what stands in for one, and its products may lie higher still. Its barrier is that top above the whole molecule's bound state, as it's given. No barrier was searched between that state and the gas or a path's start, so the desorption barrier is taken as the binding's size. A reaction's values are those of the site where its path was followed, and its product may lie lower at another. A table of the fastest reaction's rates takes each method's own fastest at each temperature. But on a layer each reaction's way in from the gas was followed too, and gives the top where it's the harder step. A layer's loss counts from the intact layer, with any co-reactant apart. It's that of one of the better-held molecules, so a weaker one may go sooner, and the last ones later. A method that has no value for it is given r²SCAN+rVV10's in the fates. Those and the uptakes are a freshly dosed layer's, before any co-reactant. A star marks what is bound to the surface, and ·H a molecule or ligand that has taken up a hydrogen.", "rates": {"about": "Rates are by transition-state theory, from each named method's energies on r²SCAN+rVV10's structures, with a value for each temperature. The spread is the range of the methods' logarithms. rev-vdW-DF2 and optB88-vdW are close kin, so their agreement shows little. Gases are ideal, with their translation, rigid rotation, symmetry number and spin. Calculated vibrations are r²SCAN+rVV10's harmonic ones, of the whole molecule and of the surface's light atoms that it engages. A small imaginary one counts as real, and any under 50 cm⁻¹ is raised to that. Vibrations from the clean face are r²SCAN+rVV10's harmonic ones for the same sort of state without the inhibitor, so they leave out any entropy that crowding takes. Estimated vibrations come from a rule of ours, which turns a gas's rigid motions into soft vibrations and is fitted to calculated ones, so their prefactors are only typical ones. On 919 calculated states, most of them outside that fit, it misses the free energy's thermal part by 12% on average (about 13-fold in a rate at 280 °C), and by far more with bulky ligands, so it's shifted to match a like calculated state where there is one. Every site is taken to cover 0.2 nm², to match the calculated one, to ignore its neighbours and to trap each molecule that strikes it while it's empty. Desorption follows from that by detailed balance. “At once” marks a constant over kT/h, about 10¹³ s⁻¹, where this theory fails and no spread is given. A reaction's rate is how fast an unreacted site is converted for good, if that were its only reaction. A product can fall back until its by-product leaves, or until a further step uses it up, which is assumed to take a second. Only the time that a site spends unreacted is counted, so a rate can exceed that step's. A layer's group that leaves as a molecule counts as lost only once it's in the gas. An H atom that splits off an arriving molecule on a metal is assumed not to return. The rate includes the wait for a molecule, so it can't exceed the collisions, and methods that all reach that limit may still differ on the barrier. Tunnelling, other conformers and a weakly bound molecule's free gliding are left out, so the spread isn't the whole error. These are single steps on an ideal face, and not rates of growth.", "celsius": [250, 400, 550], "pressures_Pa": {"precursor": 10, "inhibitor": 100, "co-reactant": 100}}, "surfaces": {"TiN(100)": {"is": "bare TiN(100)", "work_function_eV": {"r²SCAN+rVV10": 2.79}}, "SiO₂": {"is": "amorphous SiO₂ with 4.1 OH per nm²", "note": "This is one patch of 1.5 nm² of one glass, whose sites differ from each other and from other patches'. It has strained small rings, and hollows about 5 Å deep.", "slab's_band_edges_from_the_vacuum_eV": {"r²SCAN+rVV10": {"highest_filled": -8.15, "lowest_empty": -1.93}, "HSE06-D3(BJ)": {"highest_filled": -9.09, "lowest_empty": -1.75}}}}, "precursor_on_the_clean_surfaces": {"TiN(100)": {"cell": "1.16 nm², 104 atoms before the gas, 3×3 k-points and 570 eV", "whole_molecule": {"held_by": "1 bond between its W and the face's N and 4 bonds between its F and the face's Ti", "shortest_distances_Å": {"its W to the face's N": 2.05, "its F to the face's Ti": 2.03}, "its_most_stretched_bond": "W–F, by 13%", "bader_charge_of_the_bound_molecule_e": -1.38, "binding_energy_eV": {"r²SCAN+rVV10": -3.66, "rev-vdW-DF2": -2.94, "optB88-vdW": -3.18, "spread": "0.72 eV (20%)"}, "vibrations": "calculated", "desorption": {"log10_prefactor_per_second_at_400_C": 17.7, "log10_rate_constant_per_second": {"r²SCAN+rVV10": [-16.3, -8.7, -3.9], "rev-vdW-DF2": [-9.4, -3.3, 0.5], "optB88-vdW": [-11.7, -5.1, -1.0], "spread": [6.9, 5.4, 4.4]}}}, "fastest_reaction_by_r²SCAN+rVV10_at_400_C": {"equation": "WF₆ → WF₅* + F*", "sort": "scission of its W–F bond", "lengths_at_its_top_Å": {"W–F, parting": 2.82}, "bader_charge_of_the_gas's_atoms_at_its_end_e": -1.73, "barrier_eV": {"r²SCAN+rVV10": 0.54, "rev-vdW-DF2": 0.58, "optB88-vdW": 0.54, "spread": "0.04 eV (7%)"}, "top_eV": {"r²SCAN+rVV10": -3.12, "rev-vdW-DF2": -2.36, "optB88-vdW": -2.65, "spread": "0.76 eV (24%)"}, "reaction_energy_eV": {"r²SCAN+rVV10": -4.99, "rev-vdW-DF2": -4.08, "optB88-vdW": -4.39, "spread": "0.91 eV (18%)"}, "vibrations": "calculated", "log10_prefactor_per_second_at_400_C": 13.1}, "log10_rate_of_the_fastest_reaction_per_site_per_second": {"r²SCAN+rVV10": [4.1, 4.1, 4.0], "rev-vdW-DF2": [4.1, 4.1, 4.0], "optB88-vdW": [4.1, 4.1, 4.0], "spread": [0.0, 0.0, 0.0]}}, "SiO₂": {"cell": "1.45 nm², 101 atoms before the gas, 1×1 k-points and 570 eV", "whole_molecule": {"held_by": "1 hydrogen bond between its F and the face's H", "shortest_distances_Å": {"its F to the face's H": 2.2}, "bader_charge_of_the_bound_molecule_e": -0.03, "binding_energy_eV": {"r²SCAN+rVV10": -0.57, "rev-vdW-DF2": -0.43, "optB88-vdW": -0.65, "HSE06-D3(BJ)": -0.63, "ωB97M-V": -0.55, "spread": "0.22 eV (39%)"}, "vibrations": "calculated", "desorption": {"log10_prefactor_per_second_at_400_C": 15.4, "log10_rate_constant_per_second": {"r²SCAN+rVV10": [11.3, 12.2, 12.8], "rev-vdW-DF2": [12.6, "at once", "at once"], "optB88-vdW": [10.4, 11.6, 12.2], "HSE06-D3(BJ)": [10.6, 11.7, 12.4], "ωB97M-V": [11.5, 12.4, 12.9], "spread": [2.2, null, null]}}}, "fastest_reaction_by_r²SCAN+rVV10_at_400_C": {"equation": "O–H* + WF₆ → O–WF₅* + HF", "sort": "exchange of its F with the face's O–H", "lengths_at_its_top_Å": {"O–H, parting": 1.03, "H–F, forming": 1.39, "W–O, forming": 2.04}, "barrier_eV": {"r²SCAN+rVV10": 0.52, "rev-vdW-DF2": 0.63, "optB88-vdW": 0.76, "HSE06-D3(BJ)": 0.72, "ωB97M-V": 0.64, "spread": "0.24 eV (46%)"}, "top_eV": {"r²SCAN+rVV10": -0.05, "rev-vdW-DF2": 0.2, "optB88-vdW": 0.11, "HSE06-D3(BJ)": 0.09, "ωB97M-V": 0.09, "spread": "0.25 eV"}, "reaction_energy_with_the_by_product_in_the_gas_eV": {"r²SCAN+rVV10": 0.13, "rev-vdW-DF2": 0.19, "optB88-vdW": 0.09, "HSE06-D3(BJ)": 0.04, "ωB97M-V": 0.08, "spread": "0.15 eV (115%)"}, "the_same_with_the_product_settled_to_a_lower_form_which_the_rates_do_not_use_eV": {"r²SCAN+rVV10": 0.02, "rev-vdW-DF2": 0.12, "optB88-vdW": 0.0, "HSE06-D3(BJ)": -0.03, "ωB97M-V": -0.05, "spread": "0.17 eV"}, "desorption_barrier_of_the_by_product_eV": {"r²SCAN+rVV10": 0.49, "rev-vdW-DF2": 0.43, "optB88-vdW": 0.45, "HSE06-D3(BJ)": 0.42, "ωB97M-V": 0.4, "spread": "0.09 eV (18%)"}, "vibrations": "calculated", "log10_prefactor_per_second_at_400_C": 10.5}, "log10_rate_of_the_fastest_reaction_per_site_per_second": {"r²SCAN+rVV10": [-0.7, -0.8, -0.8], "rev-vdW-DF2": [-3.1, -2.6, -2.3], "optB88-vdW": [-2.2, -1.9, -1.8], "HSE06-D3(BJ)": [-2.0, -1.8, -1.7], "ωB97M-V": [-2.1, -1.9, -1.7], "spread": [2.4, 1.8, 1.5]}, "other_reactions": [{"equation": "WF₆ → WF₅* + F*, opening one of the face's Si–O bonds", "r²SCAN+rVV10": {"top_eV": 0.28, "reaction_energy_eV": -1.06}, "notes_on_the_results": {"doubts": ["At 400 °C its product mostly falls back."]}}]}}, "inhibitor_on_the_clean_surfaces": {"TiN(100)": {"cell": "1.16 nm², 104 atoms before the gas, 3×3 k-points and 510 eV", "whole_molecule": {"held_by": "1 bond between its N and the face's Ti", "shortest_distances_Å": {"its N to the face's Ti": 2.53}, "its_most_stretched_bond": "Si–N, by 3%", "bader_charge_of_the_bound_molecule_e": -0.07, "binding_energy_eV": {"r²SCAN+rVV10": -1.21, "rev-vdW-DF2": -0.98, "optB88-vdW": -1.16, "spread": "0.23 eV (19%)"}, "vibrations": "calculated", "desorption": {"log10_prefactor_per_second_at_400_C": 19.1, "log10_rate_constant_per_second": {"r²SCAN+rVV10": [8.7, 11.0, 12.5], "rev-vdW-DF2": [10.9, 12.7, "at once"], "optB88-vdW": [9.2, 11.4, 12.8], "spread": [2.2, 1.7, null]}}}, "fastest_reaction_by_r²SCAN+rVV10_at_400_C": {"equation": "SiMe₃(NMe₂) → C₅H₁₄NSi* + H*, by C–H scission, on the face's metal atoms", "doubts": ["Some of these results are doubtful; see the notes after them."], "sort": "scission of one of its C–H bonds on the face's metal atoms", "lengths_at_its_top_Å": {"C–H, parting": 1.67}, "bader_charge_of_the_gas's_atoms_at_its_end_e": -1.1, "barrier_eV": {"r²SCAN+rVV10": 1.55, "rev-vdW-DF2": 1.55, "optB88-vdW": 1.56, "spread": "0.01 eV (1%)"}, "top_eV": {"r²SCAN+rVV10": 0.33, "rev-vdW-DF2": 0.57, "optB88-vdW": 0.41, "spread": "0.24 eV (73%)"}, "vibrations": "calculated", "log10_prefactor_per_second_at_400_C": 12.4, "notes_on_the_results": {"doubts": ["By r²SCAN+rVV10 at 400 °C its H could return within a second, so its rate holds only if that H is carried off."]}}, "log10_rate_of_the_fastest_reaction_per_site_per_second": {"r²SCAN+rVV10": [-4.5, -3.9, -3.4], "rev-vdW-DF2": [-6.7, -5.6, -4.9], "optB88-vdW": [-5.1, -4.4, -3.9], "spread": [2.2, 1.7, 1.5]}, "other_reactions": [{"equation": "SiMe₃(NMe₂) → C₅H₁₄NSi* + H*, by C–H scission, with the H going to the face's N", "r²SCAN+rVV10": {"top_eV": -0.11}, "notes_on_the_results": {"doubts": ["At 400 °C its product mostly falls back."]}}, {"equation": "SiMe₃(NMe₂) → SiMe₃* + NMe₂*", "notes_on_the_results": {"doubts": ["At 400 °C its product mostly falls back."]}}]}, "SiO₂": {"cell": "1.45 nm², 101 atoms before the gas, 1×1 k-points and 540 eV", "whole_molecule": {"held_by": "1 hydrogen bond between its N and the face's H", "shortest_distances_Å": {"its N to the face's H": 1.61}, "its_most_stretched_bond": "Si–N, by 3%", "bader_charge_of_the_bound_molecule_e": 0.12, "binding_energy_eV": {"r²SCAN+rVV10": -1.08, "rev-vdW-DF2": -1.06, "optB88-vdW": -1.3, "HSE06-D3(BJ)": -1.18, "ωB97M-V": -1.06, "spread": "0.24 eV (22%)"}, "vibrations": "calculated", "desorption": {"log10_prefactor_per_second_at_400_C": 18.2, "log10_rate_constant_per_second": {"r²SCAN+rVV10": [8.8, 10.9, 12.2], "rev-vdW-DF2": [9.0, 11.1, 12.4], "optB88-vdW": [6.7, 9.3, 10.9], "HSE06-D3(BJ)": [7.9, 10.2, 11.7], "ωB97M-V": [9.1, 11.1, 12.4], "spread": [2.4, 1.8, 1.5]}}}, "fastest_reaction_by_r²SCAN+rVV10_at_400_C": {"equation": "O–H* + SiMe₃(NMe₂) → O–SiMe₃* + HNMe₂", "doubts": ["Some of these results are doubtful; see the notes after them."], "sort": "exchange of its NMe₂ with the face's O–H", "lengths_at_its_top_Å": {"O–H, parting": 2.16, "H–N, forming": 1.02, "Si–O, forming": 1.93}, "barrier_eV": {"r²SCAN+rVV10": 0.45, "rev-vdW-DF2": 0.48, "optB88-vdW": 0.43, "HSE06-D3(BJ)": 0.54, "ωB97M-V": 0.38, "spread": "0.16 eV (36%)"}, "top_eV": {"r²SCAN+rVV10": -0.64, "rev-vdW-DF2": -0.59, "optB88-vdW": -0.87, "HSE06-D3(BJ)": -0.64, "ωB97M-V": -0.68, "spread": "0.28 eV (44%)"}, "reaction_energy_with_the_by_product_in_the_gas_eV": {"r²SCAN+rVV10": -0.99, "rev-vdW-DF2": -0.92, "optB88-vdW": -1.02, "HSE06-D3(BJ)": -1.01, "ωB97M-V": -1.0, "spread": "0.10 eV (10%)"}, "desorption_barrier_of_the_by_product_eV": {"r²SCAN+rVV10": 0.51, "rev-vdW-DF2": 0.47, "optB88-vdW": 0.66, "HSE06-D3(BJ)": 0.54, "ωB97M-V": 0.54, "spread": "0.19 eV (37%)"}, "vibrations": "calculated", "log10_prefactor_per_second_at_400_C": 12.1, "notes_on_the_results": {"doubts": ["An approximate top stands in for its transition state, so its rate is rough.", "Its top is a saddle that a separate search of ours found, and wasn't converged again here."]}}, "log10_rate_of_the_fastest_reaction_per_site_per_second": {"r²SCAN+rVV10": [3.3, 2.4, 1.7], "rev-vdW-DF2": [2.8, 2.0, 1.4], "optB88-vdW": [5.1, 4.1, 3.2], "HSE06-D3(BJ)": [3.3, 2.3, 1.7], "ωB97M-V": [3.7, 2.6, 2.0], "spread": [2.3, 2.1, 1.8]}}}, "inhibitor_layers": {"TiN(100)": {"form": "a layer of SiC₅H₁₄N from SiMe₃(NMe₂), held by C–Ti and N–Ti bonds (SiMe₃(NMe₂) → SiC₅H₁₄N* + ½ H₂)", "doubts": ["Some of these results are doubtful; see the notes after them."], "molecules_in_the_cell": 4, "molecules_per_nm2": 2.2, "height_Å": 5.5, "bonds_to_the_face": {"C–Ti": {"for_each_molecule": 1.0, "mean_Å": 2.22}, "N–Ti": {"for_each_molecule": 1.0, "mean_Å": 2.41}}, "share_of_the_face_hidden_from_above": 0.92, "widest_opening_from_above_Å": 1.5, "widest_opening_with_one_missing_Å": 5.3, "energy_of_adding_the_first_eV": {"r²SCAN+rVV10": -0.99, "rev-vdW-DF2": -0.67, "optB88-vdW": -0.88, "spread": "0.32 eV (32%)"}, "notes_on_the_results": {"doubts": ["By r²SCAN+rVV10 this form wouldn't be taken up in 100 s at 100 Pa and then stay for a second, between 100 and 300 °C, so the layer may not form.", "The program warned of the cell with 1 molecule (density in vacuum).", "The program warned of the cell with 2 molecules (density in vacuum).", "The program warned of the cell with 3 molecules (density in vacuum).", "The program warned of the cell with 4 molecules (density in vacuum).", "The program warned of the cell with 5 molecules (density in vacuum).", "The program warned of the layer with a hole (density in vacuum)."]}}, "SiO₂": {"form": "a layer of SiC₃H₉ from SiMe₃(NMe₂), held by Si–O bonds, in place of some of the face's H (SiMe₃(NMe₂) + H* → SiC₃H₉* + C₂H₇N)", "molecules_in_the_cell": 4, "molecules_per_nm2": 2.8, "height_Å": 3.1, "bonds_to_the_face": {"Si–O": {"for_each_molecule": 1.0, "mean_Å": 1.67}}, "share_of_the_face_hidden_from_above": 0.79, "widest_opening_from_above_Å": 3.2, "widest_opening_with_one_missing_Å": 5.1, "face's_protons_left_in_the_cell": {"O–H": 2}, "energy_of_adding_the_first_eV": {"r²SCAN+rVV10": -1.06, "rev-vdW-DF2": -0.97, "optB88-vdW": -1.11, "HSE06-D3(BJ)": -1.12, "ωB97M-V": -1.06, "spread": "0.15 eV (14%)"}, "loss_by_heat": {"equation": "C₃H₉OSi* + H* → C₃H₁₀OSi", "doubts": ["Some of these results are doubtful; see the notes after them."], "top_eV": {"r²SCAN+rVV10": 1.49, "rev-vdW-DF2": 1.39, "optB88-vdW": 1.46, "HSE06-D3(BJ)": 1.59, "ωB97M-V": 1.52, "spread": "0.20 eV (13%)"}, "reaction_energy_with_the_by_product_in_the_gas_eV": {"r²SCAN+rVV10": 2.16, "rev-vdW-DF2": 1.95, "optB88-vdW": 2.21, "HSE06-D3(BJ)": 2.31, "ωB97M-V": 2.17, "spread": "0.36 eV (17%)"}, "vibrations": "calculated and estimated", "log10_rate_per_molecule_per_second": {"r²SCAN+rVV10": [-1.4, 2.0, 4.1], "rev-vdW-DF2": [-0.4, 2.7, 4.7], "optB88-vdW": [-1.5, 2.2, 4.3], "HSE06-D3(BJ)": [-2.5, 1.3, 3.5], "ωB97M-V": [-1.7, 1.8, 3.9], "spread": [2.1, 1.4, 1.2]}, "notes_on_the_results": {"doubts": ["Its top has no imaginary vibration among the atoms that were moved, so it's very flat, or needs more of the face to move.", "A path with a saddle 0.28 eV lower was passed over, for its poorer product or its other stages.", "The step C₃H₉OSi* + H* → C₃H₁₀OSi uses up a cell's 2 remaining acidic H, so by itself it can take at most 2 of its 4 molecules, and only thins the layer.", "The layer is crowded, in that its weakest molecule gains 0.4 eV less than a lone one in r²SCAN+rVV10. Any one molecule's loss can relieve that, so a fast loss may only thin the layer."]}}, "loss_by_H₂": {"equation": "C₃H₉Si* + H₂ → C₃H₁₀Si + H*", "doubts": ["Some of these results are doubtful; see the notes after them."], "top_eV": {"r²SCAN+rVV10": 2.46, "rev-vdW-DF2": 2.38, "optB88-vdW": 2.44, "HSE06-D3(BJ)": 2.45, "ωB97M-V": 2.59, "spread": "0.21 eV (9%)"}, "reaction_energy_with_the_by_product_in_the_gas_eV": {"rev-vdW-DF2": 1.13, "optB88-vdW": 1.4, "HSE06-D3(BJ)": 1.21, "ωB97M-V": 1.29}, "vibrations": "calculated", "log10_rate_per_molecule_per_second": {"rev-vdW-DF2": [-19.4, -14.2, -10.9], "optB88-vdW": [-20.0, -14.7, -11.3], "HSE06-D3(BJ)": [-14.7, -11.3], "ωB97M-V": [-21.4, -15.8, -12.2]}, "notes_on_the_results": {"doubts": ["The layer is crowded, in that its weakest molecule gains 0.4 eV less than a lone one in r²SCAN+rVV10. Any one molecule's loss can relieve that, so a fast loss may only thin the layer."]}}}}, "precursor_on_a_full_layer": {"TiN(100)": "It wasn't calculated, since this layer isn't shown to stay at any of these temperatures, by any of the methods.", "SiO₂": {"note": "These take the layer as given, though r²SCAN+rVV10 doesn't show it to stay at 400 or 550 °C.", "cell": "1.45 nm², with 149 atoms in the slab and its layer, 1×1 k-points and a cutoff of 570 eV", "doubts": ["Some of these results are doubtful; see the notes after them."], "whole_molecule": {"held_by": "no bond or hydrogen bond, going by distances", "shortest_distances_Å": {"its F to an inhibitor's H": 2.63}, "height_of_its_W_above_the_undisturbed_layer's_highest_heavy_atom_Å": 1.2, "bader_charge_of_the_bound_molecule_e": -0.04, "binding_energy_eV": {"r²SCAN+rVV10": -0.34, "rev-vdW-DF2": -0.26, "optB88-vdW": -0.43, "HSE06-D3(BJ)": -0.39, "ωB97M-V": -0.34, "spread": "0.17 eV (50%)"}, "vibrations": "estimated", "desorption": {"log10_rate_constant_per_second": {"r²SCAN+rVV10": ["at once", "at once", "at once"], "rev-vdW-DF2": ["at once", "at once", "at once"], "optB88-vdW": [12.7, "at once", "at once"], "HSE06-D3(BJ)": ["at once", "at once", "at once"], "ωB97M-V": ["at once", "at once", "at once"]}}}, "fastest_reaction_by_r²SCAN+rVV10_at_400_C": {"equation": "O–[C₃H₉Si]* + WF₆ → O–WF₅* + [C₃H₉Si]F, where the inhibitor's group is in square brackets", "sort": "an attack across the Si–O bond that anchors the inhibitor", "lengths_at_its_top_Å": {"Si–O, parting": 2.3, "Si–F, forming": 1.92, "W–O, forming": 2.03}, "barrier_eV": {"r²SCAN+rVV10": 1.53, "rev-vdW-DF2": 1.74, "optB88-vdW": 1.65, "HSE06-D3(BJ)": 1.82, "ωB97M-V": 1.48, "spread": "0.34 eV (22%)"}, "top_eV": {"r²SCAN+rVV10": 1.18, "rev-vdW-DF2": 1.48, "optB88-vdW": 1.21, "HSE06-D3(BJ)": 1.43, "ωB97M-V": 1.14, "spread": "0.34 eV (29%)"}, "reaction_energy_with_the_by_product_in_the_gas_eV": {"r²SCAN+rVV10": -0.34, "rev-vdW-DF2": -0.25, "optB88-vdW": -0.22, "HSE06-D3(BJ)": -0.35, "ωB97M-V": -0.29, "spread": "0.13 eV (38%)"}, "desorption_barrier_of_the_by_product_eV": "The products lie under 0.1 eV higher apart than where the path ended, which may be a strained state.", "vibrations": "estimated", "log10_prefactor_per_second_at_400_C": 10.6}, "log10_rate_of_the_fastest_reaction_per_site_per_second": {"r²SCAN+rVV10": [-12.6, -10.0, -8.4], "rev-vdW-DF2": [-15.4, -12.2, -10.2], "optB88-vdW": [-12.9, -10.3, -8.6], "HSE06-D3(BJ)": [-15.0, -11.9, -9.9], "ωB97M-V": [-12.2, -9.7, -8.1], "spread": [3.2, 2.5, 2.1]}, "other_reactions": [{"equation": "O–H* + WF₆ → O–WF₅* + HF", "r²SCAN+rVV10": {"top_eV": 1.47, "reaction_energy_with_the_by_product_in_the_gas_eV": 0.94}}], "notes_on_the_results": {"doubts": ["D3's coefficients for W switch near these structures, by a step of about 0.08 eV for each such atom, so HSE06-D3(BJ)'s values are less sure."]}}}, "precursor_on_a_layer_with_one_molecule_missing": {"TiN(100)": "It wasn't calculated, since this layer isn't shown to stay at any of these temperatures, by any of the methods.", "SiO₂": {"note": "These take the layer as given, though r²SCAN+rVV10 doesn't show it to stay at 400 or 550 °C.", "cell": "1.45 nm², with 137 atoms in the slab and its layer, 1×1 k-points and a cutoff of 570 eV", "whole_molecule": {"held_by": "no bond or hydrogen bond, going by distances", "shortest_distances_Å": {"its F to an inhibitor's H": 2.37}, "height_of_its_W_above_the_undisturbed_layer's_highest_heavy_atom_Å": 0.2, "bader_charge_of_the_bound_molecule_e": -0.04, "binding_energy_eV": {"r²SCAN+rVV10": -0.41, "rev-vdW-DF2": -0.31, "optB88-vdW": -0.51, "HSE06-D3(BJ)": -0.47, "ωB97M-V": -0.39, "spread": "0.20 eV (49%)"}, "vibrations": "estimated", "desorption": {"log10_rate_constant_per_second": {"r²SCAN+rVV10": [12.9, "at once", "at once"], "rev-vdW-DF2": ["at once", "at once", "at once"], "optB88-vdW": [12.0, 12.8, "at once"], "HSE06-D3(BJ)": [12.4, 13.1, "at once"], "ωB97M-V": ["at once", "at once", "at once"]}}}, "fastest_reaction_by_r²SCAN+rVV10_at_400_C": {"equation": "O–H* + WF₆ → O–WF₅* + HF", "sort": "exchange of its F with the face's O–H", "lengths_at_its_top_Å": {"O–H, parting": 1.28, "H–F, forming": 1.11, "W–O, forming": 2.05}, "barrier_eV": {"r²SCAN+rVV10": 0.97, "rev-vdW-DF2": 1.11, "optB88-vdW": 1.14, "HSE06-D3(BJ)": 1.17, "ωB97M-V": 1.07, "spread": "0.20 eV (21%)"}, "top_eV": {"r²SCAN+rVV10": 0.56, "rev-vdW-DF2": 0.8, "optB88-vdW": 0.64, "HSE06-D3(BJ)": 0.7, "ωB97M-V": 0.67, "spread": "0.24 eV (43%)"}, "reaction_energy_with_the_by_product_in_the_gas_eV": {"r²SCAN+rVV10": 0.14, "rev-vdW-DF2": 0.25, "optB88-vdW": 0.09, "HSE06-D3(BJ)": 0.03, "ωB97M-V": 0.09, "spread": "0.22 eV (157%)"}, "desorption_barrier_of_the_by_product_eV": {"r²SCAN+rVV10": 0.14, "rev-vdW-DF2": -0.06, "optB88-vdW": -0.03, "HSE06-D3(BJ)": -0.11, "ωB97M-V": -0.01, "spread": "0.25 eV (179%)"}, "vibrations": "calculated and from the clean face and estimated", "log10_prefactor_per_second_at_400_C": 11.5}, "log10_rate_of_the_fastest_reaction_per_site_per_second": {"r²SCAN+rVV10": [-5.7, -4.5, -3.7], "rev-vdW-DF2": [-8.0, -6.2, -5.1], "optB88-vdW": [-6.4, -5.0, -4.1], "HSE06-D3(BJ)": [-7.0, -5.5, -4.5], "ωB97M-V": [-6.7, -5.3, -4.3], "spread": [2.3, 1.7, 1.4]}, "other_reactions": [{"equation": "WF₆ → WF₅* + F*", "doubts": ["Some of these results are doubtful; see the notes after them."], "r²SCAN+rVV10": {"top_eV": 0.18, "reaction_energy_eV": -0.67}, "notes_on_the_results": {"doubts": ["At 400 °C its product mostly falls back.", "Its saddle is so flat that the precursor's and the reacting atoms' vibrations show no unstable mode, so it may be only a shoulder."]}}, {"equation": "O–[C₃H₉Si]* + WF₆ → O–WF₅* + [C₃H₉Si]F, where the inhibitor's group is in square brackets", "r²SCAN+rVV10": {"reaction_energy_with_the_by_product_in_the_gas_eV": -0.16}}]}}, "comparison": {"about": "These are calculated steps on ideal slabs, and no forecast of whether or where a film grows, even where the methods agree. A rule that we built on such steps called 22 of 50 published cases of selective deposition rightly (44%), where always saying “no selectivity” gets 25. What follows comes from the same states as the rates above. The precursor's uptake is how often an empty site gains it for at least a second. Where the bound molecule stays that long, every collision is assumed to count, less any that a calculated saddle before that state turns back. Otherwise it's the collisions times the chance of its likeliest reaction that leaves its central atom there. It has a range where a product can fall back or carry that atom off, or where the whole molecule, if it ignored its neighbours, would fill most sites but leaves within a second, as the further step that uses that state up takes a second or no time. Where r²SCAN+rVV10 has a by-product leave within that second, its calculated exit is the further step, and gives no range. By our own criterion the inhibitor stays where a lone molecule takes the layer's form within 100 s at 100 Pa, and then can't return to the gas within a second. A form that loses an H to a metal, or an acidic one to a bare metallic nitride's N or a metal's adsorbed O (whose hop to the metal is assumed), stays instead unless it's over 0.2 eV uphill in free energy, with that H adsorbed or gone as H₂ at 0.1 Pa, and always where we lack the H's energy. The layer is then taken to be complete, unless heat removes one of its molecules, or takes one over the top of a scission on a metal (other than a β hydrogen's), within a second, which may only thin it, and the precursor then has no rate. Nor has it where a form that wouldn't last crosses such a top, or loses one of two fragments other than H, sooner than it returns to the gas. Otherwise, where no form stays the surface is taken to be clean, though a few molecules may still break there, and where only another form does, whose layer wasn't calculated, the precursor has no rate. A layer is full by our own cut-off on what a further molecule gains, and a missing molecule's site is as it was before the inhibitor came. Further bonds, cross-links and reactions of a molecule's leftover ligands are left out, and only a few sorts of loss were searched. A form that has given off a by-product is assumed not to return, though on a hydroxylated oxide it might, by taking a neighbouring OH's proton.", "the_inhibitor's_fate": {"TiN(100)": {"r²SCAN+rVV10": ["reacts too slowly to stay", "reacts too slowly to stay", "reacts too slowly to stay"], "rev-vdW-DF2": ["reacts too slowly to stay", "doesn't stay", "doesn't stay"], "optB88-vdW": ["reacts too slowly to stay", "reacts too slowly to stay", "doesn't stay"]}, "SiO₂": {"r²SCAN+rVV10": ["stays", "is thinned by heat", "is thinned by heat"], "rev-vdW-DF2": ["stays", "is thinned by heat", "is thinned by heat"], "optB88-vdW": ["stays", "is thinned by heat", "is thinned by heat"], "HSE06-D3(BJ)": ["stays", "is thinned by heat", "is thinned by heat"], "ωB97M-V": ["stays", "is thinned by heat", "is thinned by heat"]}}, "log10_of_the_precursor's_uptake_on_TiN(100)_over_that_on_SiO₂": {"without the inhibitor": {"r²SCAN+rVV10": [4.8, 4.9, 4.8], "rev-vdW-DF2": [7.2, 6.7, 6.4], "optB88-vdW": [6.3, 6.0, 5.8], "spread": [2.4, 1.8, 1.6]}}, "at_400_C": {"the inhibitor": "By r²SCAN+rVV10, on TiN(100) the inhibitor reacts too slowly to stay, and on SiO₂ it is thinned by heat. On TiN(100) the inhibitor would react in about 10^3.9 s, so a longer dose or a slightly lower barrier would leave some of it. On SiO₂ the inhibitor's own barrier is rough, as its top is no saddle. On SiO₂ heat removes a better-held molecule of the layer in very roughly 10^-2 s (C₃H₉OSi* + H* → C₃H₁₀OSi, +2.2 eV), but that uses up the acidic H, and so only thins it. What that leaves can differ from the calculated gap.", "without the inhibitor": "By r²SCAN+rVV10, on TiN(100) the precursor binds by 3.7 eV and stays, and is assumed to be taken up at every collision, which is an upper limit, as any barrier on its way in is left out. On SiO₂ the precursor is taken up by reacting (O–H* + WF₆ → O–WF₅* + HF), at about 10^-1 s⁻¹. Its calculated uptake is at least tenfold faster on TiN(100) by all 3 methods."}}}